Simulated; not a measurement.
{"formula": "C4H7NO5", "space_group": "P2_12_12_1", "property": "relaxed structure and formation energy", "method": {"name": "r²SCAN+rVV10", "program": "dft", "known_error": "On molecular and organic crystals with hydrogen in our tests, none with a Hubbard U, it put 14 formation energies 0.1 eV per atom below their measured enthalpies, and made volumes 5% too small, on average. Its competing phases and elements may have used any of our builds. Put on one zero, their energies agreed within 0.13 meV per atom in nine of ten, but about one magnetic run in fifty ended in another state."}, "notes": ["The hull is built from a list of measured and predicted phases of these elements, in the same method. Most of those were relaxed by a learned potential and then loosely by DFT, which in a few left the potential's cell as it was.", "The formation energy leaves out zero-point energy, which matters with so much hydrogen, and in our tests those of compounds rich in N–H bonds lay 0.06 to 0.19 eV per atom below their measured enthalpies.", "The cohesive energy is relative to free atoms, and not to free molecules.", "An organic compound can lie far above the hull and still keep, since its bonds change only over high barriers.", "The groups are judged by their atoms' distances, and leave out bonds to metals.", "A label such as C1 counts that element's sites, in the structure's order.", "The formation energy is relative to graphite, H₂ molecules, O₂ molecules and N₂ molecules.", "Our list of phases has no other structure of this formula, so none was compared.", "In a crystal of molecules, the gap in r²SCAN+rVV10 was typically 35 to 45% narrower than by G₀W₀ in our tests."], "values": {"formation_energy_eV_per_atom": -0.734, "energy_above_hull_meV_per_atom": 144, "cohesive_energy_eV_per_atom": 4.63, "band_gap_eV": 4.85, "gap_is_direct": true, "least_direct_gap_eV": 4.85, "density_g_per_cm3": 1.83, "volume_Å3_per_atom": 7.98, "magnetic_order": "none", "covalent_groups_of_non_metals_per_formula_unit": {"C4H7NO5": 1}, "dimensions_of_bonding": 0, "is_polar": false, "nearest_neighbours_Å": {"H–O": 0.98, "H–N": 1.01, "C–H": 1.1, "C–O": 1.22}, "neighbours": {"C1 and C2": "1 H at 1.10 Å, 1 O at 1.40 to 1.41 Å and 2 C at 1.52 to 1.53 Å", "C3": "2 O at 1.22 and 1.31 Å (126° apart) and 1 C at 1.52 Å", "C4": "1 O at 1.25 Å, 1 N at 1.32 Å (O–C–N 123°) and 1 C at 1.52 Å", "H1, H4 and H6": "1 O at 0.98 to 1.00 Å, facing 1 O at 1.63 to 1.75 Å (O–H···O 149 to 171°)", "H2 and H5": "1 C at 1.10 Å", "H3": "1 N at 1.01 Å, facing 1 O at 2.24 Å (N–H···O 149°)", "H7": "1 N at 1.01 Å, facing 1 O at 2.29 Å (N–H···O 161°)", "O1, O2 and O3": "1 H at 0.98 to 1.00 Å and 1 C at 1.31 to 1.41 Å", "O4 and O5": "1 C at 1.22 to 1.25 Å", "N": "2 H at 1.01 Å (120° apart) and 1 C at 1.32 Å"}, "lowest_mixture_of_other_formulas": [{"formula": "NH4HCO3", "space_group": "Pccn", "share_of_atoms": 0.588, "formation_energy_eV_per_atom": -0.965, "structure_is_from": "the Materials Project"}, {"formula": "H2O", "space_group": "R-3", "share_of_atoms": 0.176, "formation_energy_eV_per_atom": -1.067, "structure_is_from": "the Materials Project"}, {"formula": "C", "share_of_atoms": 0.147}, {"formula": "CO2", "space_group": "Pa-3", "share_of_atoms": 0.088, "formation_energy_eV_per_atom": -1.384, "structure_is_from": "the Materials Project"}], "energy_above_that_mixture_meV_per_atom": 144}, "measured": ["Measured at an unlisted temperature: a = 5.956 Å, b = 8.097 Å and c = 11.896 Å (Acta Crystallographica B, 2000; COD 2102132). The relaxed volume is 5.4% smaller. In the measured cell, the relaxed fractional coordinates put every atom but H within 0.10 Å of its measured place, and every H within 0.24 Å. A measured place of H is often rough, above all where it was found with X-rays, which hardly see H and put it too near the atom that it is bonded to.", "Measured: volume 8.44 Å³/atom (293 K, diffraction)."], "structure": {"cell": {"a": 5.884, "b": 7.881, "c": 11.703}, "sites": [["C", "4a", 0.004, 0.0696, 0.0663], ["C", "4a", 0.0115, 0.9185, 0.1481], ["C", "4a", 0.2189, 0.5667, 0.4992], ["C", "4a", 0.2211, 0.9299, 0.2237], ["H", "4a", 0.0434, 0.943, 0.5295], ["H", "4a", 0.0098, 0.1866, 0.1167], ["H", "4a", 0.0024, 0.2041, 0.7737], ["H", "4a", 0.0764, 0.1839, 0.3697], ["H", "4a", 0.1338, 0.4301, 0.2938], ["H", "4a", 0.1577, 0.0092, 0.9195], ["H", "4a", 0.1723, 0.3005, 0.6696], ["O", "4a", -0.0032, 0.2682, 0.4162], ["O", "4a", 0.1066, 0.441, 0.9301], ["O", "4a", 0.1908, 0.0709, 0.9909], ["O", "4a", 0.2283, 0.5702, 0.6034], ["O", "4a", 0.2471, 0.9414, 0.7845], ["N", "4a", 0.1419, 0.2022, 0.7231]], "relaxed_in": "r²SCAN+rVV10", "before_relaxation": {"source": "a measured one from the Crystallography Open Database", "space_group": "P2_12_12_1", "cell": {"a": 5.956, "b": 8.097, "c": 11.896}, "sites": [["C", "4a", 0.0044, 0.0674, 0.0681], ["C", "4a", 0.008, 0.9224, 0.1502], ["C", "4a", 0.2145, 0.5652, 0.4976], ["C", "4a", 0.2183, 0.9313, 0.2229], ["H", "4a", 0.006, 0.948, 0.535], ["H", "4a", 0.0111, 0.168, 0.1107], ["H", "4a", 0.0215, 0.1986, 0.7612], ["H", "4a", 0.071, 0.211, 0.375], ["H", "4a", 0.1212, 0.4298, 0.3018], ["H", "4a", 0.161, 0.016, 0.934], ["H", "4a", 0.1833, 0.2851, 0.6768], ["O", "4a", 0.0052, 0.2757, 0.4122], ["O", "4a", 0.1122, 0.4361, 0.9299], ["O", "4a", 0.1904, 0.0635, 0.9949], ["O", "4a", 0.2225, 0.565, 0.5988], ["O", "4a", 0.2482, 0.9454, 0.7827], ["N", "4a", 0.1481, 0.1976, 0.72]]}}, "notes_on_the_results": {"notes": ["DFT reaches this structure both by itself and after a learned potential has taken the relaxation's first steps. No distortion of lower symmetry was looked for, except any that an order of spins or orbitals brings, so the crystal may be unstable against one.", "Its volume ends 5% smaller than in the measured structure from which it began. The calculation leaves out thermal and zero-point expansion.", "The strongest bonds, judged by their lengths, form separate C₄H₇O₅N groups, and the shortest contact between those is H–O at 1.63 Å. Between atoms other than H it is O–O at 2.62 Å.", "No moments survive from a start with parallel spins.", "The band gap is direct, at Γ."]}, "run_times": {"relaxation_and_ground_state": ["The learned potential PET-MAD, first guess at the structure, which DFT may not use (68 atoms): 23 s on 4 vCPUs (Intel Xeon).", "r²SCAN+rVV10 single point, 2 runs (68 atoms, 16 k-points, spin-polarised): 29 to 34 s each on 16 vCPUs (Intel Xeon).", "r²SCAN+rVV10 relaxation, 4 runs (68 atoms): from 38 s (12 k-points, 11 steps) to 89 s (16 k-points, 15 steps) on 16 vCPUs (Intel Xeon), summing to 3.9 min.", "r²SCAN+rVV10 single point with band energies, 2 runs (68 atoms, 16 k-points): 14 s (bands at 4 k-points) and 49 s (bands at 58 k-points) on 16 vCPUs (Intel Xeon).", "Together these used 97 vCPU-minutes."]}}